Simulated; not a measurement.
{"material": "amorphous Si₅₁Mg₃₁B₁₈ oxide", "family": "silicate glasses and oxynitrides", "design": {"base": "Si", "second": "B", "second_percent": 18, "third": "Mg", "third_percent": 31, "fourth": null, "fourth_percent": 0, "nitrogen": 0}, "nominal_atomic_percent": {"B": 6.92, "Mg": 11.92, "O": 61.54, "Si": 19.62}, "method": "One cell of this glass, which learned potentials quenched from the melt and DFT then relaxed. One cell's values scatter about the glass's. Springs kept the hot anions from pairing. So fast a quench leaves more disorder than a real glass has, and the composition may really crystallise or unmix. VASP then calculated the cells in r²SCAN+rVV10 at one k-point, without spin. A cell counts as relaxed if no force is over 0.15 eV/Å. A learned potential proposes how the ions follow a strain or a field, and directions in which it slides are pinned. That can leave one cell's modulus a fifth too high. The moduli are Voigt's averages, an upper bound. Neighbours are counted within 1.32 times the cation's usual distance to its three nearest anions, and their means are over the cations. The mean bond length averages each kind of bond's median. The formation energy is from the elements' crystals and molecules, whose runs had their own cutoff and k-meshes, with no correction. The electrons' responses are plain r²SCAN's. The spectrum is of independent electrons on a finer mesh, with the empty bands raised by HSE06's shift. Tauc's line is fitted where α is 30,000 to 200,000 per cm, and no gap is given where it ends well below the cells' lowest transitions. The index is at 633 nm, from ε∞ in a finite field, with that spectrum's dispersion.", "check_against_measurements": {"summary": "Against measurements on dense films and bulk glasses of oxides and oxynitrides, this method's mean error, and its root-mean-square error in a change, were: density 1% low and 5% (45 cases); Young's modulus 18% low and 21% (29 cases); index 1% high and 3% (34 cases); dielectric constant κ 3% low and 37% (76 cases); Tauc gap 13% low and 23% (31 cases, and 1 with no value). Over amorphous materials of all sorts, they were 1% high and 2% for 50 bond lengths, and 1% high and 13% for 53 coordination numbers. No formation energy or thermal conductivity was compared.", "properties": {"density": {"bar": "met", "least_change_taken_as_resolved": "12%"}, "Young's modulus": {"bar": "missed, with an error in a change of 21% (23% among films), against a bar of 11% and 64% for predicting no change", "least_change_taken_as_resolved": "26%"}, "refractive index": {"bar": "missed, with an error in a change of 4.1% among films, against a bar of 3.5% and 19% for predicting no change", "least_change_taken_as_resolved": "7%"}, "dielectric constant κ": {"bar": "missed, with an error in a change of 37% (45% among films), against a bar of 15% and 90% for predicting no change", "least_change_taken_as_resolved": "45%"}, "Tauc gap": {"bar": "missed, with an error in a change of 23%, against a bar of 9% and 39% for predicting no change", "least_change_taken_as_resolved": "26%"}, "mean bond length": {"bar": "missed, with an error in a change of 2.7% among films, against a bar of 2% and 22% for predicting no change", "least_change_taken_as_resolved": "4%"}, "mean coordination number": {"bar": "missed, with an error in a change of 13% (15% among films), against a bar of 10% and 69% for predicting no change", "least_change_taken_as_resolved": "17%"}}}, "atoms_in_the_cell": {"B": 8, "Mg": 12, "O": 62, "Si": 19}, "density_g_per_cm3": 2.556, "youngs_modulus_gpa": 79.169, "mean_coordination": 4.128, "mean_bond_length_angstrom": 1.738, "formation_energy_ev_per_atom": -2.889, "static_dielectric_constant": 6.343, "refractive_index": 1.554, "tauc_gap_ev": 6.548, "bulk_modulus_gpa": 58.768, "shear_modulus_gpa": 31.035, "electronic_dielectric_constant": 2.386, "hse06_gap_between_levels_at_gamma_ev": 6.116, "failures": [], "structure_from_the_learned_potential": {"cubic_cell_side_angstrom": 10.748, "positions_angstrom": {"B": [[3.993, 2.092, 0.633], [4.622, 5.988, 10.048], [5.764, 8.144, 9.15], [9.036, 3.241, 6.79], [2.15, 6.558, 10.139], [8.889, 2.094, 4.474], [9.663, 5.648, 6.382], [2.552, 9.383, 2.451]], "Mg": [[2.381, 7.233, 7.704], [0.723, 2.386, 6.651], [3.339, 0.457, 4.84], [2.181, 0.996, 1.658], [10.256, 9.522, 2.118], [5.091, 10.412, 2.303], [7.776, 4.568, 4.239], [9.443, 4.871, 1.311], [3.174, 3.483, 9.454], [8.079, 7.499, 2.592], [9.44, 3.129, 9.719], [5.292, 10.653, 7.454]], "O": [[3.533, 5.905, 6.919], [6.206, 6.336, 6.624], [7.621, 0.1, 5.175], [9.999, 7.308, 1.785], [9.556, 4.621, 3.335], [7.484, 2.471, 4.341], [8.878, 4.561, 6.054], [2.724, 2.463, 0.315], [0.548, 9.288, 10.485], [7.446, 6.464, 4.251], [6.458, 0.301, 10.702], [7.752, 8.426, 5.927], [2.471, 10.531, 3.24], [1.179, 6.219, 9.082], [3.855, 8.725, 2.735], [2.069, 1.898, 5.179], [4.231, 1.238, 1.621], [10.349, 6.265, 5.363], [9.525, 2.313, 5.642], [1.13, 8.588, 7.266], [9.878, 2.94, 0.994], [5.278, 3.982, 7.69], [3.499, 0.094, 6.802], [2.437, 2.27, 8.081], [9.83, 4.989, 10.131], [2.733, 9.819, 0.971], [9.457, 1.603, 3.362], [2.676, 7.912, 9.736], [1.113, 2.538, 2.73], [5.265, 0.572, 4.027], [9.577, 7.514, 9.681], [3.291, 5.555, 9.946], [9.783, 6.07, 7.638], [7.721, 5.68, 1.561], [9.743, 9.829, 8.41], [5.653, 4.468, 2.704], [7.734, 2.904, 7.245], [2.604, 10.544, 9.256], [5.398, 5.317, 0.193], [5.531, 8.975, 8.159], [8.803, 9.675, 0.212], [1.06, 5.963, 3.137], [5.894, 1.499, 8.517], [10.037, 3.165, 7.778], [7.64, 2.678, 10.11], [1.355, 8.543, 2.516], [6.772, 9.414, 1.901], [1.645, 6.536, 0.709], [5.699, 7.036, 2.167], [5.15, 4.493, 5.211], [9.974, 9.877, 5.812], [4.998, 2.598, 10.546], [0.185, 0.52, 1.549], [8.934, 9.09, 3.558], [5.709, 1.71, 6.153], [5.086, 6.921, 9.203], [0.943, 4.101, 4.9], [3.269, 3.602, 3.542], [6.628, 8.413, 10.202], [3.814, 6.166, 3.663], [5.43, 8.023, 4.677], [0.897, 0.451, 7.287]], "Si": [[7.149, 9.635, 0.376], [10.431, 1.938, 2.091], [4.673, 7.498, 3.335], [8.6, 9.526, 5.057], [2.432, 0.666, 7.879], [10.276, 6.157, 9.164], [6.718, 7.297, 5.417], [0.035, 5.254, 4.156], [0.834, 7.081, 1.986], [9.833, 9.076, 9.825], [6.367, 1.801, 10.1], [6.2, 2.664, 7.395], [1.859, 3.02, 4.082], [4.424, 4.668, 3.773], [4.949, 5.282, 6.669], [2.161, 9.366, 10.277], [0.082, 9.754, 7.168], [6.496, 1.195, 4.808], [6.152, 5.582, 1.579]]}}, "structure_relaxed_by_dft": {"cubic_cell_side_angstrom": 10.733, "positions_angstrom": {"B": [[3.965, 2.103, 0.645], [4.628, 5.982, 10.012], [5.781, 8.131, 9.112], [9.032, 3.234, 6.784], [2.148, 6.539, 10.12], [8.881, 2.092, 4.467], [9.622, 5.646, 6.367], [2.547, 9.375, 2.455]], "Mg": [[2.367, 7.206, 7.685], [0.738, 2.396, 6.654], [3.334, 0.457, 4.836], [2.174, 0.992, 1.661], [10.245, 9.497, 2.118], [5.086, 10.405, 2.294], [7.755, 4.558, 4.227], [9.423, 4.852, 1.303], [3.164, 3.483, 9.458], [8.078, 7.485, 2.591], [9.414, 3.128, 9.701], [5.31, 10.637, 7.428]], "O": [[3.518, 5.875, 6.897], [6.198, 6.327, 6.618], [7.619, 0.103, 5.152], [9.984, 7.308, 1.771], [9.537, 4.601, 3.325], [7.471, 2.48, 4.339], [8.841, 4.551, 6.041], [2.69, 2.471, 0.331], [0.552, 9.288, 10.458], [7.429, 6.451, 4.241], [6.43, 0.305, 10.717], [7.761, 8.411, 5.925], [2.458, 10.526, 3.244], [1.171, 6.198, 9.061], [3.847, 8.72, 2.747], [2.066, 1.896, 5.186], [4.221, 1.252, 1.633], [10.307, 6.266, 5.342], [9.526, 2.31, 5.631], [1.111, 8.574, 7.288], [9.874, 2.929, 0.982], [5.29, 3.98, 7.686], [3.509, 0.093, 6.792], [2.45, 2.274, 8.08], [9.802, 4.985, 10.118], [2.738, 9.804, 0.971], [9.425, 1.589, 3.347], [2.674, 7.896, 9.716], [1.099, 2.537, 2.738], [5.253, 0.571, 4.02], [9.566, 7.515, 9.662], [3.293, 5.54, 9.924], [9.748, 6.067, 7.622], [7.716, 5.679, 1.567], [9.708, 9.844, 8.397], [5.641, 4.458, 2.687], [7.741, 2.871, 7.255], [2.628, 10.53, 9.246], [5.416, 5.315, 0.167], [5.601, 8.956, 8.101], [8.787, 9.668, 0.214], [1.054, 5.953, 3.127], [5.894, 1.487, 8.515], [10.04, 3.173, 7.772], [7.615, 2.682, 10.131], [1.352, 8.531, 2.507], [6.767, 9.392, 1.917], [1.648, 6.517, 0.705], [5.667, 7.023, 2.15], [5.162, 4.471, 5.203], [9.972, 9.885, 5.8], [4.961, 2.598, 10.518], [0.19, 0.508, 1.552], [8.929, 9.065, 3.552], [5.716, 1.696, 6.153], [5.078, 6.919, 9.162], [0.942, 4.107, 4.902], [3.267, 3.587, 3.54], [6.605, 8.404, 10.199], [3.81, 6.155, 3.679], [5.43, 8.023, 4.674], [0.905, 0.457, 7.292]], "Si": [[7.133, 9.62, 0.387], [10.413, 1.927, 2.089], [4.665, 7.49, 3.337], [8.599, 9.514, 5.049], [2.446, 0.668, 7.873], [10.251, 6.149, 9.143], [6.716, 7.29, 5.416], [0.027, 5.25, 4.147], [0.835, 7.07, 1.975], [9.817, 9.076, 9.808], [6.341, 1.801, 10.101], [6.204, 2.656, 7.395], [1.854, 3.019, 4.087], [4.423, 4.655, 3.769], [4.947, 5.267, 6.66], [2.167, 9.353, 10.26], [0.079, 9.755, 7.165], [6.49, 1.197, 4.794], [6.144, 5.576, 1.566]]}}, "run_times": ["melt and quench on the learned potential PET-MAD-S 1.6 (with VASP's single points, to correct its pressure), 6 runs (99 to 104 atoms): 7,210 to 10,115 s each on 4 vCPUs (AMD EPYC).", "r²SCAN+rVV10 relaxation in VASP, 6 runs (99 to 104 atoms): 246 to 863 s each on 16 vCPUs (AMD EPYC, Intel Xeon).", "r²SCAN response to a field in VASP, 4 runs (99 to 104 atoms): 497 to 1,345 s each on 16 vCPUs (AMD EPYC, Intel Xeon).", "r²SCAN+rVV10 force constants in VASP, 4 runs (99 to 104 atoms): 544 to 675 s each on 16 vCPUs (AMD EPYC, Intel Xeon).", "r²SCAN+rVV10 elastic constants in VASP, 6 runs (99 to 104 atoms): 533 to 1,112 s each on 16 vCPUs (AMD EPYC, Intel Xeon).", "HSE06 levels in VASP, 4 runs (99 to 104 atoms): 124 to 160 s each on 16 vCPUs (AMD EPYC).", "r²SCAN optical spectrum in VASP, 4 runs (99 to 104 atoms): 372 to 540 s each on 16 vCPUs (AMD EPYC, Intel Xeon).", "r²SCAN response to a field in VASP (again, by damped steps, as the Born charges had missed their sum rule) (104 atoms): 2,241 s on 16 vCPUs (AMD EPYC)."]}